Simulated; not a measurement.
{"formula": "BaTi(PO4)2", "space_group": "P-3m1", "property": "band gap", "method": {"name": "HSE06, without phonons or spin–orbit coupling, but for the values that name the coupling", "program": "dft"}, "structure": {"cell": {"a": 5.155, "c": 7.361}, "sites": [["Ba", "1a", 0, 0, 0], ["Ti", "1b", 0, 0, 0.5], ["P", "2d", "1/3", "2/3", 0.2683], ["O", "2d", "1/3", "2/3", 0.0636], ["O", "6i", 0.1714, 0.8286, 0.3404]], "relaxed_in": "r²SCAN", "starting_structure": "a calculated one from the Alexandria database"}, "values": {"band_gap_eV": 4.06, "gap_type": "indirect", "valence_top_at": "A", "conduction_bottom_at": "Γ", "least_direct_gap_eV": 4.1, "least_direct_gap_at": "Γ", "band_gap_with_spin_orbit_eV": 4.05}, "measured": ["Measured on BaTi(PO4)2 (phase not stated): band gap 3.8 eV (298 K)."], "ground_state": {"method": "r²SCAN", "program": "dft", "energy_above_hull_meV_per_atom": 18, "band_gap_eV": 2.83, "magnetic_order": "none"}, "notes_on_the_results": {"notes": ["The gap with spin–orbit coupling is HSE06's, less the 0.01 eV that the coupling takes from the gap in r²SCAN on this structure.", "The remaining notes are on the crystal's structure and ground state.", "The crystal lies 18 meV per atom above another structure of this formula, one from the Materials Project in space group C2/m."], "on_the_method": {"known_error": "In our tests on 35 oxides of early transition metals to which it gave over 4 eV, HSE06's gap was always wider than the measured one, mostly an edge of absorption, by 1.0 eV on average."}}, "run_times": {"this_property": ["HSE06 single point with band energies (12 atoms, 75 k-points, bands at 5 k-points): 23 s on 16 vCPUs (AMD EPYC).", "r²SCAN+SOC single point with band energies (12 atoms, 75 k-points, with a search for the band edges over many further k-points): 9 s on 16 vCPUs (AMD EPYC).", "Together these used 8.5 vCPU-minutes.", "Of these, the runs added for a study of the band edges with spin–orbit coupling (methods run: r²SCAN+SOC) used 2.4 vCPU-minutes.", "A calculation may also rest on runs that weren't added for it."]}}